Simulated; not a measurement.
{"formula": "SrCa2Pd9", "space_group": "R-3m", "property": "orbital make-up of the electronic states", "method": {"name": "r²SCAN, with Löwdin's projections of the states", "program": "our DFT code", "known_error": "In our tests on 61 crystals, our DFT code and VASP agreed within 0.05 eV on a centre and 1 point on a share nine times in ten, but another choice of orbitals often changes a share by 10 to 60% of itself, and typically moves a centre by 0.1 eV, or by 0.3 for an early metal's d and 0.7 for a metal's p."}, "notes": ["Our DFT code projects the states on free atoms' orbitals, made orthogonal by Löwdin's method, and our own script averages over energy, so counts and shares are approximate.", "A shell's centre is the mean energy of the middle 80% of its filled states, over all its element's atoms, and its marks are the means around their 10% and 90% points. Its count includes its share of the bonds, so a formally empty shell has one too.", "Energies are from the Fermi level, and states are counted down to −12 eV. A shell may have gaps between its marks, so its centre is a mean and needn't be a level. Weight in a distant band can pull a mark far out, and the centre too.", "Densities of states are of both spins, and are converged to about 5%, except beside narrow peaks and in dips. Those at the Fermi level are averaged over about 0.1 eV, so beside a steep edge they take in its tail.", "The rest of the states lies in shells that aren't named, such as most elements' outer s, or in no orbital, as between the atoms. Most metals' empty p shells aren't projected on, so their neighbours' counts and shares take in part of that weight.", "The empty d shells of Sr and Ca are projected on for the shares, and not for the counts.", "The d shells of Sr and Ca are wide enough to take in part of the neighbours' states, so their weight at the Fermi level can be too high."], "values": {"filled_shells": {"Pd 4d": {"electrons_per_atom": 9.5, "centre_eV": -2.53, "lower_mark_eV": -4.2, "upper_mark_eV": -0.9}}, "states_at_the_fermi_level_per_eV_per_atom": 0.75, "mean_states_per_eV_per_atom_in_ranges_from_the_fermi_level": {"−1.5 to 0 eV": 1.27, "−0.3 to 0 eV": 0.69, "0 to 0.3 eV": 0.53, "0 to 1.5 eV": 0.33}, "shares_at_the_fermi_level_percent": {"Pd 4d": 86, "Ca 3d": 2, "Sr 4d": 2, "the rest": 9}, "states_at_the_fermi_level_per_eV_per_atom_of_its_element": {"Sr 4d": 0.19, "Ca 3d": 0.099, "Pd 4d": 0.86}}, "structure": {"cell": {"a": 5.391, "c": 26.602}, "sites": [["Sr", "3a", 0, 0, 0], ["Ca", "6c", 0, 0, 0.1406], ["Pd", "3b", 0, 0, 0.5], ["Pd", "6c", 0, 0, 0.3327], ["Pd", "18h", 0.1655, 0.8345, 0.2483]], "relaxed_in": "r²SCAN", "starting_structure": "a calculated one from the Open Quantum Materials Database"}, "ground_state": {"method": "r²SCAN", "program": "our DFT code", "energy_above_hull_meV_per_atom": 0, "magnetic_order": "none"}, "notes_on_the_results": {"notes": ["Within 1.5 eV of the Fermi level the density of states, per eV and atom and averaged over about 0.1 eV, is highest (2.46) at the lower end of that range. Within 1.5 eV of the Fermi level it is lowest (0.25) at +0.50 eV."]}, "run_times": {"this_property": ["Our DFT code, r²SCAN single point with density of states, 2 runs (12 atoms, 8×8×8 k-mesh, 14×14×14 k-mesh for the density of states): 39 to 68 s each on 16 vCPUs (AMD EPYC).", "Of these, the runs added for the analysis of the shells (methods run: r²SCAN) used 10 vCPU-minutes.", "Of these, the runs added for the analysis of the Fermi level (methods run: r²SCAN) used 18 vCPU-minutes.", "A calculation may also rest on runs that weren't added for it."]}}